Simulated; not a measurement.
{"formula": "P4O8", "space_group": "C2/c", "property": "electric field gradients and quadrupole couplings", "method": {"name": "r²SCAN+rVV10", "program": "dft", "known_error": "In our tests on 74 crystals, 83 quadrupole couplings of various elements lay typically 10% from the measured ones, and within 25% four times in five, though small ones can be far off."}, "notes": ["The gradients are for atoms at rest. Vzz is the tensor's principal value of largest size. A coupling is the size of eQVzz/h, for the isotope's tabulated quadrupole moment Q (Stone, IAEA, INDC(NDS)-0833, 2021). A site's number counts its element's sites in the structure's order.", "The remaining notes are on the crystal's structure and ground state.", "In a crystal of molecules, the gap in r²SCAN+rVV10 was typically 35 to 45% narrower than by G₀W₀ in our tests."], "values": {"sites": {"P1": {"Vzz_1e21_V_per_m2": -17.7, "asymmetry": 0.09}, "P2": {"Vzz_1e21_V_per_m2": -7.95, "asymmetry": 0.26}, "O1": {"Vzz_1e21_V_per_m2": 12.8, "asymmetry": 0.35, "Vzz_axis": "at 25° to its shortest bond (to P)", "isotope": "17O", "quadrupole_coupling_size_MHz": 7.93, "highest_NQR_line_MHz": 2.33}, "O2": {"Vzz_1e21_V_per_m2": 12.5, "asymmetry": 0.64, "Vzz_axis": "at 30° to its shortest bond (to P)", "isotope": "17O", "quadrupole_coupling_size_MHz": 7.71, "highest_NQR_line_MHz": 2.17}, "O3": {"Vzz_1e21_V_per_m2": 12.2, "asymmetry": 0.55, "Vzz_axis": "at 28° to its shortest bond (to P)", "isotope": "17O", "quadrupole_coupling_size_MHz": 7.58, "highest_NQR_line_MHz": 2.16}, "O4": {"Vzz_1e21_V_per_m2": 12.6, "asymmetry": 0.5, "Vzz_axis": "at 27° to its shortest bond (to P)", "isotope": "17O", "quadrupole_coupling_size_MHz": 7.8, "highest_NQR_line_MHz": 2.24}, "O5": {"Vzz_1e21_V_per_m2": 7.21, "asymmetry": 0.08, "Vzz_axis": "towards a neighbouring P", "isotope": "17O", "quadrupole_coupling_size_MHz": 4.46, "highest_NQR_line_MHz": 1.34}}}, "structure": {"cell": {"a": 9.566, "b": 10.094, "c": 6.623, "beta": 97.73}, "sites": [["P", "8f", 0.0375, 0.1822, 0.04], ["P", "8f", 0.1438, 0.3862, 0.3281], ["O", "4e", 0, 0.115, 0.25], ["O", "4e", 0, 0.4654, 0.25], ["O", "8f", 0.0971, 0.2924, 0.4984], ["O", "8f", 0.1607, 0.2905, 0.1444], ["O", "8f", 0.2383, 0.0271, 0.6055]], "relaxed_in": "r²SCAN+rVV10", "starting_structure": "a calculated one from the Materials Project"}, "ground_state": {"method": "r²SCAN+rVV10", "program": "dft", "energy_above_hull_meV_per_atom": 75, "magnetic_order": "none"}, "notes_on_the_results": {"notes": ["By Löwdin's projections, O1's p orbital along the axis of Vzz holds 1.43 electrons, and the two across it 1.79 each on average; O2's p orbital along the axis of Vzz holds 1.47 electrons, and the two across it 1.79 each on average; O4's p orbital along the axis of Vzz holds 1.45 electrons, and the two across it 1.79 each on average. These counts move charge from anions to cations, so they compare only between sites with like neighbours, and to about 0.03 electron. In our tests such counts followed large changes of a gradient, but not always those of about 10%.", "The remaining notes are on the crystal's structure and ground state.", "Another structure of this formula, one built by analogy in space group Pnma, whose strongest bonds, judged by their lengths, form layers, lies 66 meV per atom below the crystal."]}, "run_times": {"this_property": ["r²SCAN+rVV10 single point with electric field gradients (24 atoms, 128 k-points): 7 s on 16 vCPUs (AMD EPYC).", "r²SCAN+rVV10 single point (24 atoms, 128 k-points): 12 s on 16 vCPUs (AMD EPYC).", "Together these used 5.1 vCPU-minutes."]}}